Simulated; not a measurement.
{"formula": "Mg3Pd3Sn", "space_group": "Cmmm", "property": "relaxed structure and formation energy", "method": {"name": "r²SCAN", "program": "dft", "known_error": "On alloys and other crystals with few anions or none in our tests, it missed measured formation enthalpies by 0.05 eV per atom and volumes by 1.5% on average. Its competing phases and elements may have used any of our builds. Put on one zero, their energies agreed within 0.13 meV per atom in nine of ten, but about one magnetic run in fifty ended in another state."}, "notes": ["A learned potential took the relaxation's first steps, and DFT finished it. No distortion of lower symmetry was looked for, except any that an order of spins or orbitals brings, so the crystal may be unstable against one.", "The values with spin–orbit coupling rest on a further run, with no atom moved. All the others leave it out.", "The hull is built from a list of measured and predicted phases of these elements, in the same method. Most of those were relaxed by a learned potential and then loosely by DFT, which in a few left the potential's cell as it was.", "In our tests the cohesive energies of 22 transition metals missed by 0.4 eV per atom on average, and a compound carries its elements' errors in proportion.", "The states at the Fermi level are averaged over about 0.1 eV.", "A label such as Mg1 counts that element's sites, in the structure's order.", "The formation energy is relative to hcp Mg, fcc Pd (ferromagnetic in r²SCAN, unlike the real metal; the moments lower that metal by about 10 meV per Pd atom) and grey Sn.", "Our list of phases has no other structure of this formula, so none was compared.", "r²SCAN puts grey tin, the reference for Sn, about 0.1 eV per atom too far below white tin, the metal (against the real difference in Mehl et al., arXiv:2010.07168). So a metal's formation energy can be about 0.1 eV too high for each Sn atom, as our fit to measured intermetallics also finds, with a wide scatter. That changes its energy above the hull only where elemental Sn is a competing phase."], "values": {"formation_energy_eV_per_atom": -0.598, "energy_above_hull_meV_per_atom": 49, "cohesive_energy_eV_per_atom": 3.55, "band_gap_eV": 0.0, "states_at_fermi_level_per_eV_per_atom": 0.36, "unenhanced_sommerfeld_coefficient_mJ_per_K2_per_mol_of_atoms": 0.84, "density_g_per_cm3": 6.68, "volume_Å3_per_atom": 18.13, "magnetic_order": "none", "formation_energy_with_spin_orbit_eV_per_atom": -0.593, "band_gap_with_spin_orbit_eV": 0.0, "states_at_fermi_level_with_spin_orbit_per_eV_per_atom": 0.36, "dimensions_of_bonding": 3, "is_polar": false, "nearest_neighbours_Å": {"Mg–Pd": 2.73, "Pd–Sn": 2.76}, "neighbours": {"Mg1": "6 Pd (4 at 2.73 and 2 at 2.77 Å), 2 Sn at 3.06 Å and 4 Mg (2 at 3.16 and 2 at 3.28 Å)", "Mg2": "6 Pd at 2.73 Å and 6 Mg (2 at 3.06, 2 at 3.16 and 2 at 3.28 Å)", "Mg3": "6 Pd (4 at 2.76 and 2 at 2.77 Å), 2 Mg at 3.06 Å and 2 Sn at 3.08 Å [2 more Sn at 3.36 Å]", "Pd1": "6 Mg (2 at 2.73 and 4 at 2.77 Å), 2 Sn at 2.80 Å and 6 Pd (1 at 2.90 and 5 at 3.22 Å)", "Pd2": "6 Mg (4 at 2.73 and 2 at 2.76 Å), 2 Sn at 2.76 Å and 4 Pd (1 at 3.01, 1 at 3.11 and 2 at 3.22 Å) [distorted cuboctahedron]", "Sn": "6 Pd (4 at 2.76 and 2 at 2.80 Å) and 4 Mg (2 at 3.06 and 2 at 3.08 Å) [2 more Mg at 3.36 Å]"}, "lowest_mixture_of_other_formulas": [{"formula": "MgPd", "space_group": "Pm-3m", "share_of_atoms": 0.514, "formation_energy_eV_per_atom": -0.717, "structure_is_from": "the Materials Project"}, {"formula": "Mg2Pd3Sn2", "space_group": "R3m", "share_of_atoms": 0.4, "formation_energy_eV_per_atom": -0.64, "structure_is_from": "OQMD"}, {"formula": "Mg2Sn", "space_group": "Fm-3m", "share_of_atoms": 0.086, "formation_energy_eV_per_atom": -0.26, "structure_is_from": "the Materials Project"}], "energy_above_that_mixture_meV_per_atom": 49}, "structure": {"cell": {"a": 9.116, "b": 9.099, "c": 6.12}, "sites": [["Mg", "4g", 0.248, 0, 0], ["Mg", "4i", 0, 0.2421, 0], ["Mg", "4j", 0, 0.2595, 0.5], ["Pd", "4k", 0, 0, 0.2628], ["Pd", "8m", 0.25, 0.25, 0.2456], ["Sn", "4h", 0.2622, 0, 0.5]], "relaxed_in": "r²SCAN", "before_relaxation": {"source": "a calculated one from the Alexandria database", "space_group": "Cmmm", "cell": {"a": 9.165, "b": 9.22, "c": 6.132}, "sites": [["Mg", "4g", 0.2501, 0, 0], ["Mg", "4i", 0, 0.2434, 0], ["Mg", "4j", 0, 0.2573, 0.5], ["Pd", "4k", 0, 0, 0.2612], ["Pd", "8m", 0.25, 0.25, 0.2463], ["Sn", "4h", 0.2676, 0, 0.5]]}}, "notes_on_the_results": {"notes": ["No lower state came from starting with parallel spins."]}, "run_times": {"relaxation_and_ground_state": ["The learned potential PET-MAD, first guess at the structure, which DFT may not use (14 atoms): 16 s on 4 vCPUs (AMD EPYC).", "r²SCAN single point, 4 runs (14 atoms): from 26 s (128 k-points, light settings) to 45 s (128 k-points, spin-polarised, light settings) on 4 vCPUs (Intel Xeon), summing to 2.4 min.", "r²SCAN single point (14 atoms, 360 k-points): 23 s on 16 vCPUs (Intel Xeon).", "r²SCAN relaxation (14 atoms, 144 k-points, 4 steps): 9 s on 16 vCPUs (Intel Xeon).", "r²SCAN single point with band energies (14 atoms, 180 k-points, bands at 154 k-points): 23 s on 16 vCPUs (Intel Xeon).", "r²SCAN single point with density of states (14 atoms, 108 k-points, 864-point k-mesh for the density of states): 21 s on 16 vCPUs (Intel Xeon).", "r²SCAN+SOC single point with density of states (14 atoms, 108 k-points, 864-point k-mesh for the density of states): 88 s on 16 vCPUs (Intel Xeon).", "Together these used 54 vCPU-minutes."]}}